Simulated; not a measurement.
{"formula": "La4RhPd", "space_group": "P4/mcc", "property": "Bader charges", "method": {"name": "r²SCAN, with Bader's analysis of the density", "program": "our DFT code", "known_error": "In our tests on over 100 crystals, our DFT code's and VASP's mean charges of an element differed by 0.01 e in the median, and by about 0.3 e at most, in perchlorates, where our DFT code's match a calculation with all the electrons."}, "notes": ["A Bader charge is not an oxidation state: in a salt it's usually smaller, and in an alloy it also counts how the atoms share the space.", "Our own script averages the atoms' charges, and gives any maximum of the density on a bond between two like atoms of a non-metal or metalloid to those atoms.", "Electrons between the atoms, as in an electride, count as an atom's unless the density has a maximum there."], "values": {"mean_charges_e": {"La": 0.8, "Rh": -1.7, "Pd": -1.52}, "mean_basin_volumes_Å3": {"La": 29.1, "Rh": 27.7, "Pd": 28.7}}, "structure": {"cell": {"a": 7.213, "c": 6.64}, "sites": [["La", "8m", 0.1803, 0.3088, 0], ["Rh", "2a", 0, 0, 0.25], ["Pd", "2c", 0.5, 0.5, 0.25]], "relaxed_in": "r²SCAN", "starting_structure": "a calculated one from the Alexandria database"}, "ground_state": {"method": "r²SCAN", "program": "our DFT code", "energy_above_hull_meV_per_atom": 96, "magnetic_order": "none"}, "run_times": {"this_property": ["Our DFT code, r²SCAN single point with Bader charges (12 atoms, 250 k-points): 51 s on 4 vCPUs (Intel Xeon)."]}}